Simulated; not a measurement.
{"formula": "Hf2VAuC", "space_group": "P4/mmm", "property": "magnetic ground state among collinear orders", "method": {"name": "r²SCAN", "program": "dft", "known_error": "On metals of V to Ni other than oxides and halides in our tests, it told rightly whether a magnet has a net moment or is an antiferromagnet in 82 of 96, made strong magnets' net moments 14% too large on average, and gave moments to 13 of 22 that have no magnetic order. Its competing phases and elements may have used any of our builds. Put on one zero, their energies agreed within 0.13 meV per atom in nine of ten, but about one magnetic run in fifty ended in another state."}, "notes": ["The moments are spins alone, and a site's is that within a sphere whose radius is about 0.4 of its atom's shortest bond.", "The values with spin–orbit coupling rest on a further run, with no atom moved and the spins started along c. All the others leave it out.", "Plain r²SCAN's moments in the antiferromagnetic metals that we tested were about right where the measured ones are large, but 1 to 2 μB too high where those are about 2 μB or less. Plain r²SCAN also gives moments, small or large, to many metals that have no magnetic order."], "caution": "Some of these results are doubtful; see the notes after them.", "structure": {"cell": {"a": 4.462, "c": 4.025}, "sites": [["Hf", "2e", 0, 0.5, 0.5], ["V", "1a", 0, 0, 0], ["Au", "1c", 0.5, 0.5, 0], ["C", "1b", 0, 0, 0.5]], "relaxed_in": "r²SCAN", "starting_structure": "a calculated one from the Alexandria database"}, "values": {"magnetic_order": "antiferromagnetic", "kind_of_order_is_decided_in_this_method": true, "net_moment_μB_per_formula_unit": 0.0, "site_moments_μB": {"V": [1.2, -1.2]}, "with_spin_orbit": {"sizes_of_spin_moments_μB": {"V": 1.21}}, "without_it_on_the_same_k_points": {"sizes_of_spin_moments_μB": {"V": 1.21}}, "list_of_orders": [{"order": "spins opposed in all of the V–V pairs at 4.01 Å and 1/4 at 4.47 Å", "energy_meV_per_magnetic_atom": -31}, {"order": "the ground state's order (spins opposed in all of the V–V pairs at 4.01 Å and half at 4.47 Å)", "energy_meV_per_magnetic_atom": -29}, {"order": "spins opposed in all of the V–V pairs at 4.01 Å and none at 4.47 Å", "energy_meV_per_magnetic_atom": -22}, {"order": "spins opposed in all of the V–V pairs at 4.01 Å and all at 4.47 Å", "energy_meV_per_magnetic_atom": -19.3}, {"order": "parallel spins", "energy_meV_per_magnetic_atom": 0}]}, "ground_state": {"method": "r²SCAN", "program": "dft", "energy_above_hull_meV_per_atom": 46}, "notes_on_the_results": {"notes": ["By their coarse meshes of k-points, the list's energies can be several meV off.", "Spins are opposed in all of the V–V pairs at 4.03 Å and in half at 4.46 Å. The spins form alternating (101) layers, 3.0 Å apart.", "This is the lowest state found from eight collinear starts. The list's distances and energies, per V, are from rougher runs with fewer k-points, on the structure relaxed from parallel spins. With the two compared states relaxed and with the full k-points, this state lies 32 meV per V below parallel spins. The order that is lowest in the list ends 4.4 meV per V above this one. The list leaves out further states, from +6.9 up."]}}